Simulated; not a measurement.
{"formula": "Tb2Co7B3", "space_group": "P6/mmm", "property": "Bader charges", "method": {"name": "r²SCAN, with Bader's analysis of the density", "program": "our DFT code", "known_error": "In our tests on ten compounds of lanthanides with 4f in the core, our DFT code's charge on the lanthanide was 0.03 to 0.08 e higher than VASP's, and no other element's differed by more."}, "notes": ["Sites are numbered by element in the order of the structure's list, and are given only where an element's atoms differ by 0.05 e or more.", "A Bader charge is not an oxidation state: in a salt it's usually smaller, and in an alloy it also counts how the atoms share the space.", "Our own script averages the atoms' charges, and gives any maximum of the density on a bond between two like atoms of a non-metal or metalloid to those atoms.", "Electrons between the atoms, as in an electride, count as an atom's unless the density has a maximum there.", "The remaining notes are on the crystal's structure and ground state.", "Tb is calculated as trivalent, with its 4f electrons held in the core, so their moment and levels are left out. Its PAW file is pslibrary's, regenerated with an added f projector that was set by agreement with VASP.", "r²SCAN puts the magnetic metals Cr, Fe and Co too low in energy beside many of their compounds, so one that has been made can seem unstable, most of all where that element is among its competing phases.", "r²SCAN can give a metal moments that are too large, or that the real one lacks, and can choose the wrong order."], "structure": {"cell": {"a": 5.035, "c": 12.586}, "sites": [["Tb", "1a", 0, 0, 0], ["Tb", "1b", 0, 0, 0.5], ["Tb", "2e", 0, 0, 0.2637], ["Co", "2c", "1/3", "2/3", 0], ["Co", "6i", 0.5, 0, 0.1535], ["Co", "6i", 0.5, 0, 0.3851], ["B", "2d", "1/3", "2/3", 0.5], ["B", "4h", "1/3", "2/3", 0.2707]], "relaxed_in": "r²SCAN", "starting_structure": "a calculated one from the Materials Project"}, "values": {"mean_charges_e": {"Tb": 1.5, "Co": -0.22, "B": -0.49}, "charges_of_unlike_sites_e": {"Co1": -0.23, "Co2": -0.24, "Co3": -0.19}, "mean_basin_volumes_Å3": {"Tb": 14.8, "Co": 11.9, "B": 8.3}}, "ground_state": {"method": "r²SCAN", "program": "our DFT code", "energy_above_hull_meV_per_atom": 38, "magnetic_order_without_4f_moments": "ferromagnetic"}, "run_times": {"this_property": ["Our DFT code, r²SCAN single point with Bader charges (24 atoms, 400 k-points, spin-polarised): 93 s on 16 vCPUs (AMD EPYC)."]}}